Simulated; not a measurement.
{"formula": "RbTbSe2", "space_group": "R-3m", "property": "the gap's shift by zero-point motion and by warming, and its slope", "method": {"name": "the gap with temperature, starting from the crystal as relaxed in r²SCAN+rVV10", "program": "VASP 6.6.1; our DFT code; the learned potential PET-OMat", "settings": {"functional": "r2SCAN"}, "run_in": "r²SCAN", "in_general": "Second-order perturbation theory (Allen, Heine and Cardona, non-adiabatic) shifts the ground state's band edges by PBEsol's or r²SCAN's harmonic phonons, corrected for long polar waves. Thermal expansion comes from a learned potential, which relaxes the crystal itself, and its effect from the ground state's method. Anharmonicity, spin–orbit coupling and excitons are omitted. PBE's zero-point shifts mostly lie within 25% of measured ones (Miglio and others, 2020), and slopes are usually too gentle. A run that names no functional takes r²SCAN where the tool allows that for the crystal, and otherwise PBEsol. In our tests on 15 crystals, r²SCAN's zero-point shifts were 40% over measured ones at the median. PBEsol's shifts are ABINIT's or Quantum ESPRESSO 7.5's, with our own pseudopotentials. r²SCAN's are VASP's, from displaced supercells. Our scripts join the sums and work out α, the expansion, supercells' force constants and, outside ABINIT, the longest waves.", "caveats": ["Its expansion is a learned potential's. Such potentials' expansions are typically 10 to 20% off measurement, and they often err on which axis expands more.", "Our PAW files hold the 4f electrons of Tb in the core, as those of a trivalent ion, so its 4f moments and levels are left out unless a method treats that shell by name."]}, "caution": "Some of these results are doubtful; see the notes after them.", "structure": {"cell": {"a": 4.207, "c": 23.691}, "sites": [["Rb", "3a", 0, 0, 0], ["Tb", "3b", 0, 0, 0.5], ["Se", "6c", 0, 0, 0.2327]], "relaxed_in": "r²SCAN+rVV10", "starting_structure": "a measured one from the Crystallography Open Database"}, "values": {"zero-point_shift_of_the_gap_with_r²SCAN's_phonons_in_meV": null, "shift_of_the_gap_at_300_K_from_the_static_crystal's_with_r²SCAN's_phonons_in_meV": null, "change_of_the_gap_with_temperature_near_300_K_with_r²SCAN's_phonons_in_meV/K": null, "change_of_the_gap_with_temperature_near_300_K_at_a_fixed_lattice_with_r²SCAN's_phonons_in_meV/K": -0.421, "zero-point_shift_of_the_gap_at_a_fixed_lattice_with_r²SCAN's_phonons_in_meV": -109, "shift_of_the_gap_at_300_K_at_a_fixed_lattice_with_r²SCAN's_phonons_in_meV": -194, "band_gap_at_300_K_with_r²SCAN's_phonons_in_eV": null, "Fröhlich_coupling_α_of_the_more_strongly_coupled_carrier_with_r²SCAN's_phonons": 2.2}, "notes_on_the_results": {"notes": ["The gap with temperature, by the non-adiabatic theory of Allen, Heine and Cardona in VASP, with r²SCAN's electrons and harmonic phonons in the ground state's own cell. Between the ground state's band edges this calculation has a gap of 2.27 eV.", "At a fixed lattice, zero-point motion moves the valence edge (at Γ) by +60 meV and the conduction edge (at the zone-boundary point k = (0, 0.5, 1)) by −49, and so the gap by −109. At 300 K these are +114, −80 and −194 meV.", "For comparison, the long-range field of polar phonons alone would bind a hole by 51 meV (α = 2.2, with ⟨√m⟩² = 0.68 electron masses), and an electron by 47 meV (α = 2, with ⟨√m⟩² = 0.57 electron masses). That is Fröhlich's αħω, with ε∞ = 5.0, ε₀ = 11.5 and a mean polar phonon of 24 meV. The Born charges and ε∞ are by perturbation theory in our DFT code, with r²SCAN.", "The phonons' mean energy is 14 meV. The atoms' root mean square displacements along one axis at 0 and 300 K are, in pm: Se 4.3 and 9.8; Rb 5.1 and 12.9; Tb 3.6 and 9.5.", "The thermal expansion is by the quasi-harmonic approximation to first order, in the learned potential PET-OMat, on a structure that the potential relaxed and DFT didn't. Put on the ground state's own cell, it changes the volume by +0.40% at 0 K and +1.66% at 300 K, by which temperature it has changed a by +0.42% and c by +0.81%. In r²SCAN+rVV10 that moves the gap by +8 and +30 meV, with a slope of +0.088 meV/K near 300 K. Such potentials' expansions are typically 10 to 20% off measurement, and they often err on which axis expands more. No other learned potential that this tool uses knows all its elements, to check that by.", "At a fixed lattice, the gap changes by −0.421 meV/K near 300 K. With the expansion's +8 and +30 meV, its shifts at 0 and 300 K would be −101 and −164 meV, with a slope of −0.333 meV/K, but those totals count as no value.", "The phonons were calculated in one supercell, of 108 atoms and with one wave vector for its electrons, and interpolated to a mesh of 24×24×24, with a correction for longer polar waves. Halving that mesh moves the shifts at 0 and 300 K by 20 and 6 meV, and the slope by 0.07 meV/K. The sum's broadening, of 20 meV, makes the polar phonons' part of the slope a tenth or two too steep."]}, "run_times": {"this_calculation": ["Our DFT code, r²SCAN single point (4 atoms, 196 k-points): 5 s on 4 vCPUs (AMD EPYC).", "Our DFT code, r²SCAN DFPT permittivity and Born charges with their ground state (4 atoms, 196 k-points, 256-point k-mesh for the field's response in a reduced basis): 2.4 min on 4 vCPUs (AMD EPYC).", "The learned potential PET-OMat, relaxation, and quasi-harmonic phonons in supercells (4-atom unit cell): 33 s on 4 vCPUs (Intel Xeon).", "Our DFT code, r²SCAN+rVV10 single point, 4 runs (4 atoms, 392 k-points): 7 to 8 s each on 4 vCPUs (AMD EPYC), summing to 29 s.", "Our DFT code, r²SCAN+rVV10 single point with band energies, 4 runs (4 atoms, bands at 39 k-points): from 6 s to 7 s (both of those: 100 k-points) on 4 vCPUs (AMD EPYC), summing to 26 s."]}}